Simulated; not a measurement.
{"formula": "Ca3Al2Si3O12", "space_group": "Ia-3d", "property": "relaxed structure and ground state", "method": {"name": "vdW-DF-cx", "program": "VASP 6.6.1", "in_general": "The crystal is relaxed with density functional theory in VASP, a plane-wave PAW code, using vdW-DF-cx, a nonlocal van der Waals functional, with spin. DFT starts from a learned potential's guess (PET-MAD or PET-OMat) where that lies near the starting structure, and from the starting structure too where the guess goes far. A few collinear magnetic orders are tried wherever a moment survives, and the relaxation keeps the starting symmetry unless such an order lowers it. All this is at 0 K, for perfectly ordered crystals, without zero-point energy, spin–orbit coupling or a Hubbard U. VASP gives the energies, forces and stresses, and our own optimiser moves the atoms and the cell, with the stress corrected for the finite cutoff."}, "structure": {"cell": {"a": 11.861}, "sites": [["Ca", "24c", 0.125, 0, 0.25], ["Al", "16a", 0, 0, 0], ["Si", "24d", 0.375, 0, 0.25], ["O", "96h", 0.0377, 0.0463, 0.6511]], "relaxed_in": "vdW-DF-cx", "starting_structure": "a measured one from the Crystallography Open Database", "before_relaxation": {"space_group": "Ia-3d", "cell": {"a": 11.847}, "sites": [["Ca", "24c", 0.125, 0, 0.25], ["Al", "16a", 0, 0, 0], ["Si", "24d", 0.375, 0, 0.25], ["O", "96h", 0.0382, 0.0453, 0.6514]]}}, "values": {"volume_Å3_per_atom": 10.43, "density_g_per_cm3": 3.59, "formation_energy_eV_per_atom": -3.185, "band_gap_eV": 5.24, "least_direct_gap_eV": 5.24, "magnetic_order": "none"}, "measured": ["Measured at 293 K: a = 11.847 Å (Geiger and Armbruster, American Mineralogist 82, 740, 1997; COD 9001868). The relaxed volume is 0.3% larger. In the measured cell, the relaxed fractional coordinates put every atom within 0.02 Å of its measured place."], "notes_on_the_results": {"notes": ["Relaxed Ca₃Al₂Si₃O₁₂: space group Ia-3d, 80 atoms in the primitive cell, 10.43 Å³ per atom, 3.59 g/cm³", "Neighbours: Ca has 8 O (4 at 2.32 and 4 at 2.48 Å). Al has 6 O at 1.93 Å [AlO₆ octahedron]. Si has 4 O at 1.66 Å [SiO₄ tetrahedron, angles 103 to 113°]. O has 1 Si at 1.66 Å, 1 Al at 1.93 Å (Si–O–Al 135°) and 2 Ca at 2.32 and 2.48 Å. The shortest Ca–Si distance is 2.97 Å, Ca–Al 3.32 Å, Al–Si 3.32 Å, Ca–Ca 3.63 Å and Si–Si 3.63 Å.", "Formation energy: −3.185 eV per atom, from fcc Ca (space group Fm-3m), fcc Al (space group Fm-3m), Si (space group Fd-3m) and O₂ molecules.", "Magnetism: no moments survive from a start with parallel spins.", "Band gap (vdW-DF-cx): 5.24 eV, direct, at Γ."]}, "run_times": {"this_calculation": ["The learned potential PET-MAD, first guess at the structure, which DFT may not use (80 atoms): 11 s on 4 vCPUs (Intel Xeon).", "VASP, vdW-DF-cx single point, 2 runs (80 atoms): 3.6 min (3×3×3 k-mesh) and 4.9 min (2×2×2 k-mesh, spin-polarised, light settings) on 32 vCPUs.", "The learned potential PET-OMat, finite-difference Hessian to precondition DFT's relaxation (80 atoms): 13 s on 4 vCPUs (AMD EPYC).", "VASP, vdW-DF-cx relaxation (80 atoms, 2×2×2 k-mesh, 3 steps): 6.7 min on 32 vCPUs (AMD EPYC).", "VASP, vdW-DF-cx single point with band energies (80 atoms, 3×3×3 k-mesh, bands at 10 k-points): 8.4 min on 32 vCPUs (AMD EPYC).", "Together these used 13 vCPU-hours."]}}